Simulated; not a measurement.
{"material": "amorphous SiO₂/largely crystalline HfO₂ with an oxide layer of 50% Gd and 50% Y", "family": "dipole layers between amorphous silica and largely crystalline hafnia", "design": {"dopant": "Y", "codopant": "Gd", "share": 50}, "added_cations_1e14_per_cm2": {"Gd": 3.63, "Y": 3.63}, "method": "Learned potentials made this structure. NEP89 quenched the two films, and PET-MAD relaxed them, and then, with every mass set to 25 u, melted the middle of the stack at 5000 K, held it at 3200 K for 4.5 ps, cooled it to 1400 K in 9 ps and then to 100 K, and relaxed it. r²SCAN in VASP at 420 eV (PAW, Γ point, dipole correction) then relaxed it for up to 12 steps, towards 0.12 eV/Å. Atoms tagged 0 stayed where the potentials put them, and those tagged 2 moved as one body. A threshold shift is the vacuum step of a blank, which is the same stack with a layer of HfO₂, less this stack's. The learned potential is poor for open 4f shells, so it melted Y in place of Gd, and only the DFT relaxation tells the two apart. There Gd is trivalent, with its 4f electrons held in the core, so their levels are left out of the gap. Our DFT code has no PAW file of Eu, Gd or Yb with 4f in the core, so VASP calculated these cells. The undoped ones are our DFT code's.", "check_against_measurements": "This method missed its check: for six elements, differences between mean shifts were 0.32 V off, where 0.25 was allowed and predicting no change gives 0.44. That supports a large change's direction, and not its size. The other quantities are unchecked. Measured with Gd alone, in other stacks: about −0.35 V from a cap of unknown dose, though +0.11 V without the gate's silicon overlayer (Caraveo-Frescas et al., Applied Physics Letters, 2012). Measured with Y alone, in other stacks: −0.14 V for 0.1 nm of its oxide, and −0.22 V for 0.7 nm (Zheng et al., IEEE Transactions on Electron Devices, 2022).", "limits": "There is no silicon channel, gate metal or fixed charge, and the layer was put at the interface by hand. The potentials have no explicit long-range electrostatics. PET-MAD's energies favour large dipoles more than r²SCAN's do, so it probably exaggerates differences between layers. The slab's free faces can set its gap. The melt's height is fixed by an assumed volume for each oxide, which the added thickness mostly repeats.", "note": "This is one small glass. Its step scatters from glass to glass by 0.6 to 1.2 V, depending on the layer, so only the mean of many is a prediction. A state's shares are of its weight inside VASP's PAW spheres, and another division would give other shares.", "zero_of_the_shifts": "The blank only adds HfO₂ to HfO₂, which should shift nothing, yet its vacuum step lies 0.26 ± 0.05 V from that of the stack with no layer, for an unknown cause. So the zero of these shifts is unsure by about that much, and those from the blank were mostly more negative than the measured ones.", "threshold_shift_of_all_cells_V": {"mean": -0.5, "standard_error": 0.072, "cells": 128, "mean_from_the_stack_with_no_layer": -0.236}, "r2SCAN": {"vacuum_step_hafnia_less_silica_eV": -0.149, "slab_gap_eV": 4.163, "highest_filled_state_shares": {"Si": 0.0, "O": 0.92, "Hf": 0.07, "Y": 0.01, "Gd": 0.0}, "lowest_empty_state_shares": {"Si": 0.07, "O": 0.23, "Hf": 0.42, "Y": 0.04, "Gd": 0.24}, "threshold_shift_V": -1.118, "largest_force_left_eV_per_angstrom": 0.126, "dopants": {"Gd": {"effective_coordination_number": 5.28, "oxygen_bond_angstrom": 2.315, "share_of_its_oxygens_on_Si": 0.56, "share_of_its_oxygens_on_Hf": 0.56}, "Y": {"effective_coordination_number": 5.07, "oxygen_bond_angstrom": 2.26, "share_of_its_oxygens_on_Si": 0.33, "share_of_its_oxygens_on_Hf": 0.67}}, "Si_O_Si_bridges": 42, "oxygens_on_one_Si": 12, "O_O_bonds": 0}, "structure_from_the_learned_potentials": {"cell_angstrom": [10.5, 10.5, 29.0], "elements": "Si O Si O O O O O O Si O O Si O O O Si O O O Si O O O Si O O O O O Si O Si Si Si Si Si Si O O O O O Si Si O O O Si O O Si O Si Si O O Si O Si O O O O Si O O O O O Si O O O O Hf O O O O Hf O O Hf O Hf Hf O O O O O Hf O Hf O Hf O Hf Hf Hf O Hf O Hf O Hf O Hf O O Hf O O Hf O Hf O O O O O O Hf Hf Hf Hf O O O O Hf O O O O O O O O O Hf O O O O Y O O O O Gd Gd O Gd Gd Y Y Y O O O O O", "tags": "11010110011110111000000011111010111100011100100100101001100110111001000112222112122212121111211211121212221122211211221112111221122222221111221211111111111111111111", "positions_angstrom": [[7.012, 6.459, 12.086], [1.166, 1.44, 11.792], [9.562, 9.841, 6.388], [1.15, 6.81, 10.743], [8.583, 8.67, 5.78], [5.482, 6.293, 12.537], [2.812, 0.433, 9.834], [3.155, 3.699, 7.943], [9.185, 4.072, 5.683], [2.803, 6.847, 10.73], [5.653, 2.798, 12.716], [10.417, 8.575, 12.091], [7.778, 8.084, 9.601], [2.905, 9.26, 7.675], [3.584, 2.445, 11.275], [5.826, 3.174, 9.971], [2.519, 9.444, 9.267], [1.441, 1.63, 7.378], [7.373, 2.01, 5.862], [2.531, 6.176, 7.393], [7.741, 3.559, 6.314], [5.068, 5.57, 7.672], [2.299, 7.861, 5.452], [6.284, 1.317, 8.134], [2.253, 1.73, 10.644], [1.484, 2.791, 9.681], [9.349, 7.699, 9.74], [3.298, 8.284, 10.141], [5.734, 0.781, 11.058], [8.574, 0.166, 7.404], [7.338, 0.462, 10.966], [7.752, 3.458, 7.969], [4.245, 6.64, 13.537], [6.984, 2.489, 9.042], [8.83, 4.295, 13.205], [5.215, 2.324, 11.246], [7.122, 0.737, 6.877], [2.515, 6.272, 5.775], [0.587, 4.054, 7.398], [4.418, 8.001, 14.414], [3.008, 6.71, 12.373], [3.413, 5.66, 9.812], [2.121, 0.061, 5.474], [1.067, 1.28, 5.809], [7.961, 7.595, 14.765], [4.037, 5.784, 5.298], [10.129, 0.573, 5.475], [0.949, 9.203, 9.626], [3.575, 5.255, 8.227], [0.416, 9.106, 6.899], [8.584, 0.604, 15.571], [7.108, 8.424, 6.478], [7.813, 5.047, 12.168], [5.492, 5.781, 6.112], [1.964, 9.177, 6.349], [7.57, 9.563, 10.212], [4.031, 5.417, 14.575], [1.657, 3.068, 8.115], [7.347, 8.009, 8.038], [0.56, 2.425, 12.971], [7.0, 7.031, 10.563], [6.373, 9.893, 6.319], [1.79, 7.988, 14.791], [1.635, 3.482, 13.498], [0.166, 8.136, 10.544], [0.985, 2.749, 5.1], [1.237, 5.369, 5.227], [7.97, 1.704, 10.092], [6.233, 7.219, 5.846], [6.572, 4.59, 5.786], [0.334, 4.105, 5.797], [7.714, 7.51, 13.121], [9.39, 1.067, 17.995], [2.351, 8.199, 22.079], [0.588, 3.266, 23.894], [4.1, 7.086, 22.366], [5.845, 5.679, 21.88], [6.242, 0.658, 17.569], [2.236, 8.332, 18.519], [7.604, 0.459, 23.831], [4.357, 1.618, 16.989], [4.096, 3.27, 23.893], [0.594, 0.457, 23.837], [4.093, 1.835, 22.368], [3.043, 3.057, 16.25], [0.6, 7.083, 22.373], [9.235, 2.473, 19.357], [7.592, 3.269, 23.89], [3.048, 6.065, 17.432], [3.649, 4.525, 19.925], [9.313, 8.57, 17.822], [2.511, 1.224, 18.46], [9.342, 4.418, 23.467], [7.386, 6.337, 15.607], [2.478, 6.315, 19.455], [2.338, 0.422, 21.882], [9.536, 8.5, 19.84], [5.813, 6.057, 18.504], [3.027, 9.678, 14.945], [2.342, 4.418, 23.468], [2.481, 2.874, 19.761], [5.844, 2.95, 22.072], [1.786, 4.539, 16.796], [4.092, 5.71, 23.834], [0.59, 1.832, 22.365], [4.106, 8.518, 23.894], [7.612, 9.773, 17.219], [0.519, 7.063, 20.141], [5.845, 4.42, 23.462], [7.599, 8.518, 23.892], [5.85, 8.202, 22.071], [2.463, 10.012, 19.588], [0.587, 2.316, 20.257], [9.343, 5.678, 21.887], [5.938, 7.974, 19.472], [5.35, 2.17, 15.37], [9.353, 9.671, 23.463], [9.353, 8.2, 22.079], [4.064, 1.697, 20.4], [0.021, 1.336, 14.064], [6.14, 8.364, 17.498], [0.604, 8.515, 23.9], [5.199, 2.648, 18.509], [5.876, 0.79, 19.608], [10.388, 1.266, 16.235], [7.595, 1.834, 22.361], [5.852, 9.668, 23.463], [7.366, 9.725, 19.403], [4.591, 9.693, 19.624], [5.847, 0.426, 21.88], [7.591, 5.711, 23.84], [7.6, 7.086, 22.367], [4.096, 0.459, 23.836], [2.341, 2.946, 22.082], [9.348, 0.425, 21.876], [2.336, 5.674, 21.884], [0.166, 3.227, 16.373], [7.463, 2.052, 20.225], [4.108, 7.168, 20.259], [7.348, 9.007, 15.237], [0.594, 5.707, 23.844], [2.351, 9.668, 23.468], [3.906, 10.206, 16.551], [9.342, 2.953, 22.074], [3.233, 0.771, 13.913], [9.591, 7.936, 14.802], [7.019, 1.73, 14.229], [8.093, 3.563, 14.474], [9.724, 3.204, 12.394], [9.751, 5.366, 13.957], [8.586, 3.971, 18.33], [0.698, 6.839, 13.432], [8.984, 4.771, 16.309], [0.495, 9.811, 19.958], [9.444, 9.907, 13.682], [5.142, 6.642, 16.522], [5.791, 4.349, 19.774], [0.755, 8.079, 16.777], [3.707, 2.954, 14.019], [7.702, 7.324, 20.27], [1.471, 4.381, 18.712], [0.348, 5.93, 16.446], [7.922, 0.428, 12.486], [1.106, 10.203, 15.982]]}, "structure_after_r2SCAN": {"cell_angstrom": [10.5, 10.5, 29.0], "elements": "Si O Si O O O O O O Si O O Si O O O Si O O O Si O O O Si O O O O O Si O Si Si Si Si Si Si O O O O O Si Si O O O Si O O Si O Si Si O O Si O Si O O O O Si O O O O O Si O O O O Hf O O O O Hf O O Hf O Hf Hf O O O O O Hf O Hf O Hf O Hf Hf Hf O Hf O Hf O Hf O Hf O O Hf O O Hf O Hf O O O O O O Hf Hf Hf Hf O O O O Hf O O O O O O O O O Hf O O O O Y O O O O Gd Gd O Gd Gd Y Y Y O O O O O", "tags": "11010110011110111000000011111010111100011100100100101001100110111001000112222112122212121111211211121212221122211211221112111221122222221111221211111111111111111111", "positions_angstrom": [[6.908, 6.401, 11.95], [1.159, 1.504, 11.781], [9.562, 9.841, 6.388], [1.15, 6.73, 10.488], [8.583, 8.67, 5.78], [5.379, 6.232, 12.409], [2.792, 0.431, 9.827], [3.155, 3.699, 7.943], [9.185, 4.072, 5.683], [2.773, 6.834, 10.634], [5.706, 2.776, 12.66], [10.509, 8.458, 12.022], [7.767, 8.055, 9.59], [2.905, 9.26, 7.675], [3.62, 2.433, 11.228], [5.842, 3.158, 9.942], [2.496, 9.446, 9.259], [1.441, 1.63, 7.378], [7.373, 2.01, 5.862], [2.531, 6.176, 7.393], [7.741, 3.559, 6.314], [5.068, 5.57, 7.672], [2.299, 7.861, 5.452], [6.284, 1.317, 8.134], [2.265, 1.738, 10.633], [1.492, 2.808, 9.679], [9.324, 7.638, 9.713], [3.29, 8.283, 10.1], [5.8, 0.753, 11.044], [8.574, 0.166, 7.404], [7.413, 0.438, 10.953], [7.752, 3.458, 7.969], [4.16, 6.657, 13.384], [7.009, 2.478, 9.038], [8.668, 4.242, 13.038], [5.256, 2.293, 11.21], [7.122, 0.737, 6.877], [2.515, 6.272, 5.775], [0.587, 4.054, 7.398], [4.389, 8.052, 14.185], [2.918, 6.721, 12.264], [3.465, 5.638, 9.801], [2.121, 0.061, 5.474], [1.067, 1.28, 5.809], [7.909, 7.7, 14.533], [4.037, 5.784, 5.298], [10.129, 0.573, 5.475], [0.924, 9.193, 9.58], [3.575, 5.255, 8.227], [0.416, 9.106, 6.899], [8.719, 0.583, 15.471], [7.108, 8.424, 6.478], [7.64, 4.954, 11.996], [5.492, 5.781, 6.112], [1.964, 9.177, 6.349], [7.607, 9.54, 10.19], [3.871, 5.462, 14.437], [1.657, 3.068, 8.115], [7.347, 8.009, 8.038], [0.543, 2.605, 12.865], [6.901, 6.99, 10.439], [6.373, 9.893, 6.319], [1.757, 8.139, 14.554], [1.607, 3.735, 13.298], [0.173, 8.06, 10.467], [0.985, 2.749, 5.1], [1.237, 5.369, 5.227], [8.012, 1.684, 10.055], [6.233, 7.219, 5.846], [6.572, 4.59, 5.786], [0.334, 4.105, 5.797], [7.628, 7.482, 12.924], [9.452, 1.232, 17.859], [2.406, 8.269, 21.741], [0.644, 3.335, 23.556], [4.155, 7.155, 22.028], [5.901, 5.749, 21.542], [6.276, 0.7, 17.251], [2.311, 8.418, 18.26], [7.66, 0.528, 23.493], [4.348, 1.632, 16.757], [4.151, 3.339, 23.554], [0.65, 0.526, 23.499], [4.149, 1.904, 22.03], [3.023, 3.078, 16.035], [0.655, 7.152, 22.034], [9.286, 2.655, 19.167], [7.647, 3.338, 23.552], [3.041, 6.158, 17.185], [3.724, 4.585, 19.596], [9.362, 8.642, 17.564], [2.514, 1.283, 18.157], [9.398, 4.488, 23.129], [7.334, 6.451, 15.412], [2.516, 6.375, 19.188], [2.394, 0.492, 21.544], [9.569, 8.627, 19.574], [5.852, 6.149, 18.265], [3.044, 9.732, 14.694], [2.397, 4.487, 23.129], [2.541, 2.966, 19.448], [5.899, 3.02, 21.734], [1.85, 4.619, 16.51], [4.148, 5.779, 23.496], [0.645, 1.902, 22.027], [4.162, 8.587, 23.556], [7.661, 9.82, 16.981], [0.558, 7.16, 19.824], [5.9, 4.489, 23.123], [7.655, 8.588, 23.554], [5.906, 8.272, 21.733], [2.527, 10.092, 19.326], [0.664, 2.426, 19.96], [9.398, 5.748, 21.548], [5.977, 8.038, 19.231], [5.313, 2.238, 15.178], [9.408, 9.74, 23.125], [9.409, 8.27, 21.741], [4.09, 1.746, 20.07], [0.063, 1.588, 14.033], [6.187, 8.453, 17.28], [0.66, 8.585, 23.562], [5.242, 2.676, 18.217], [5.938, 0.856, 19.307], [10.467, 1.377, 16.14], [7.651, 1.904, 22.023], [5.908, 9.737, 23.124], [7.428, 9.823, 19.132], [4.655, 9.772, 19.331], [5.903, 0.495, 21.542], [7.646, 5.78, 23.501], [7.655, 7.155, 22.028], [4.152, 0.528, 23.498], [2.396, 3.016, 21.744], [9.404, 0.495, 21.538], [2.392, 5.744, 21.546], [0.188, 3.347, 16.251], [7.499, 2.136, 19.925], [4.152, 7.241, 19.958], [7.285, 9.125, 14.982], [0.649, 5.777, 23.506], [2.407, 9.738, 23.13], [3.929, 10.221, 16.293], [9.398, 3.022, 21.736], [3.218, 0.849, 13.7], [9.541, 7.974, 14.637], [7.022, 1.557, 14.209], [8.037, 3.456, 14.333], [9.689, 3.273, 12.218], [9.483, 5.392, 13.792], [8.544, 4.125, 18.159], [0.721, 6.615, 13.479], [8.964, 4.859, 16.073], [0.57, 9.886, 19.657], [9.796, 9.971, 13.585], [5.149, 6.771, 16.304], [5.894, 4.39, 19.455], [0.817, 8.149, 16.574], [3.727, 3.028, 13.832], [7.763, 7.419, 19.964], [1.505, 4.502, 18.437], [0.495, 6.002, 15.893], [8.061, 0.41, 12.439], [1.09, 10.267, 15.72]]}, "run_times": ["melt and quench of 2 cells with the learned potential PET-MAD, 64 runs (164 atoms): 1,919 to 4,267 s each on 4 vCPUs (AMD EPYC, Intel Xeon).", "r²SCAN relaxation in VASP, 128 runs (164 atoms): 941 to 3,904 s each on 16 vCPUs (AMD EPYC, Intel Xeon).", "HSE06 single point in VASP, 4 runs (164 atoms): 1,253 to 2,311 s each on 16 vCPUs (AMD EPYC, Intel Xeon)."]}